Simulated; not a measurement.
{"formula": "CaN2Cl2", "space_group": "C2/m", "property": "band gap", "method": {"name": "HSE06, without phonons or spin–orbit coupling, but for the values that name the coupling", "program": "dft"}, "notes": ["HSE06's band edges were sought on its k-mesh, at points where the ground state's bands lie at or near their edges, and where its own levels pointed to a narrower gap. So a place that symmetry doesn't fix is usually taken from those bands, and is only rough.", "Coordinates of k are in the reciprocal axes of the conventional cell."], "structure": {"cell": {"a": 7.052, "b": 4.072, "c": 8.972, "beta": 99.62}, "sites": [["Ca", "2a", 0, 0, 0], ["N", "4i", 0.0537, 0, 0.4626], ["Cl", "4i", 0.3669, 0, 0.1586]], "relaxed_in": "r²SCAN+rVV10", "starting_structure": "a calculated one from the Alexandria database"}, "values": {"band_gap_eV": 7.21, "gap_type": "indirect", "valence_top_at": "near k = (0.34, 0, −0.27)", "conduction_bottom_at": "zone-boundary point k = (0.5, 0.5, 0)", "least_direct_gap_eV": 7.45, "least_direct_gap_at": "Γ", "band_gap_with_spin_orbit_eV": 7.2}, "ground_state": {"method": "r²SCAN+rVV10", "program": "dft", "energy_above_hull_meV_per_atom": 24, "band_gap_eV": 6.08, "magnetic_order": "none"}, "notes_on_the_results": {"notes": ["The gap with spin–orbit coupling is HSE06's, less the 0.01 eV that the coupling takes from the gap in r²SCAN on this structure."], "on_the_method": {"known_error": "In our tests on 19 halides to which it gave over 6 eV, HSE06 was 2 eV narrower than the measured gap on average."}}, "run_times": {"this_property": ["HSE06 single point with band energies (5 atoms, 50 k-points, bands at 7 k-points): 8 s on 16 vCPUs (Intel Xeon).", "r²SCAN single point, 2 runs (5 atoms): 6 s (100 k-points) and 9 s (288 k-points) on 4 vCPUs (Intel Xeon).", "r²SCAN single point with band energies, 3 runs (5 atoms, 100 k-points): from 6 s (bands at 15 k-points) to 13 s (bands at 133 k-points) on 4 vCPUs (Intel Xeon), summing to 27 s.", "r²SCAN+SOC single point with band energies (5 atoms, 100 k-points, with a search for the band edges over many further k-points): 11 s on 16 vCPUs (Intel Xeon).", "Together these used 7.9 vCPU-minutes.", "Of these, the runs added for a study of the band edges with spin–orbit coupling (methods run: r²SCAN, r²SCAN+SOC) used 5.7 vCPU-minutes.", "A calculation may also rest on runs that weren't added for it."]}}